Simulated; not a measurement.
{"formula": "VOBr", "space_group": "Pmmn", "property": "effective masses", "method": {"name": "r²SCAN+U+rVV10 without spin–orbit coupling or phonons, as the bare bands' conductivity masses, averaged over each edge's carriers at 300 K", "program": "The DFT code and BoltzTraP2 26.3.1"}, "notes": ["The layers lie in the ab plane.", "A carrier's mass is the harmonic mean over directions.", "The distance to the next band is the least at one k-point, among the states within 0.1 eV of the edge.", "The masses are averaged over magnetic domains.", "The moments are held in their order, which a real crystal may have lost at 300 K. Another order, even of nearly the same energy, can halve or double a heavy mass.", "These masses can depend strongly on the U, and with the same U two codes differed by a quarter in one of our tests. Real carriers in such a crystal may hop as small polarons, which are left out.", "The remaining notes are on the crystal's structure and ground state.", "In our tests on oxides, the gap in r²SCAN with a U missed measured ones by 0.5 eV on average, and was about as often too wide as too narrow.", "r²SCAN+U+rVV10 can choose the wrong magnetic order, or give one to a crystal that really has none."], "caution": "Some of these results are doubtful; see the notes after them.", "structure": {"origin_choice": 2, "cell": {"a": 3.418, "b": 3.759, "c": 8.42}, "sites": [["V", "2a", 0.25, 0.25, 0.1069], ["O", "2b", 0.25, 0.75, 0.0401], ["Br", "2b", 0.25, 0.75, 0.6731]], "relaxed_in": "r²SCAN+U+rVV10 (U = 1 eV on V)", "starting_structure": "a measured one from the Crystallography Open Database"}, "values": {"electron_mass_mₑ": 4.4, "electron_masses_by_direction_mₑ": {"along b": 2.1, "along a": 5.3, "along c": 48}, "electron_mass_within_layers_mₑ": 3.0, "electron_density_of_states_mass_mₑ": 8.0, "effective_density_of_conduction_states_at_300_K_per_cm3": 5.6e+20, "distance_to_the_next_conduction_band_of_its_spin_eV": 0.01, "hole_mass_mₑ": 3.3, "hole_masses_by_direction_mₑ": {"along b": 2.1, "along a": 2.5, "along c": 35}, "hole_mass_within_layers_mₑ": 2.3, "hole_density_of_states_mass_mₑ": 8.0, "effective_density_of_valence_states_at_300_K_per_cm3": 5.6e+20, "distance_to_the_next_valence_band_of_its_spin_eV": 0.0}, "ground_state": {"method": "r²SCAN+U+rVV10", "program": "dft", "energy_above_hull_meV_per_atom": 0, "magnetic_order": "antiferromagnetic"}, "notes_on_the_results": {"notes": ["The gap of these bands, 1.44 eV, is well under HSE06's, 2.81, but HSE06 can overstate the gaps of such compounds, so either may be the nearer.", "The magnetic cell is twice as large as the crystal's primitive cell. That folds the bands, so the next band can be the same one, brought from another wavevector.", "The remaining notes are on the crystal's structure and ground state.", "In its magnetic order, a distortion strains the crystal by up to 0.4%, which is averaged out in the structure that is given."], "on_the_method": {"known_error": "We have no test on magnets or on bands as narrow as its electrons' and holes', whose masses depend strongly on the functional and the U, and whose real carriers often hop as small polarons."}}, "run_times": {"this_property": ["r²SCAN+U+rVV10 single point with band energies, 7 runs (12 atoms, 192 k-points, spin-polarised): from 8 s (bands at 1 k-point) to 28 s (bands at 270 k-points) on 16 vCPUs (AMD EPYC), summing to 2.2 min.", "BoltzTraP2, band interpolation and Boltzmann transport (12 atoms, 12 bands, 607 irreducible k-points): 46 s on 4 vCPUs (Intel Xeon).", "Together these used 38 vCPU-minutes."]}}